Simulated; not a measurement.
{"formula": "BaErFe4O7", "space_group": "C2", "property": "magnetic ordering temperature, exchange couplings and magnons", "method": {"name": "r²SCAN linear response, with a classical Monte Carlo", "program": "Our DFT code and UppASD 6.0.2"}, "notes": ["These values belong to the calculated collinear order, which may well not be the real one, and another order would have others.", "The spins are turned slightly, with all the electrons free to relax, and the energy is mapped on E = −Σ J e·e over pairs of unit vectors, so a positive J favours parallel spins.", "The response leaves out the U with which the crystal was relaxed.", "The model leaves out anisotropy, which can hold a collinear order against a small gain.", "The Curie–Weiss temperature is much rougher than an ordering temperature, and can have the wrong sign where couplings compete.", "A coupling's neighbours are the number of such pairs that an atom of its first site has, on average.", "An element's sites are numbered as they come in the structure.", "The remaining notes are on the crystal's structure and ground state.", "Er is calculated as trivalent, with its 4f electrons held in the core, so their moment and levels are left out. Its PAW file is pslibrary's, regenerated with an added f projector that was set by agreement with VASP.", "In our tests on oxides, the gap in r²SCAN with a U missed measured ones by 0.5 eV on average, and was about as often too wide as too narrow.", "r²SCAN+U can choose the wrong magnetic order, or give one to a crystal that really has none.", "With a U, an order of the d orbitals can distort a crystal far more than it really does."], "caution": "Some of these results are doubtful; see the notes after them.", "values": {"neel_temperature_without_4f_moments_K": null, "mean_field_temperature_without_4f_moments_K": null, "curie_weiss_temperature_without_4f_moments_K": -138, "model_keeps_the_order": false, "magnon_bandwidth_meV": null, "mean_spins_with_what_they_induce_μB": {"Fe2": 3.87, "Fe1": 4.33}, "chief_couplings": [{"pair": "Fe1–Fe1", "distance_Å": 2.72, "neighbours": 1, "spins": "parallel", "J_meV": 123.7}, {"pair": "Fe1–Fe1", "distance_Å": 3.33, "neighbours": 1, "spins": "opposed", "J_meV": -21.5}, {"pair": "Fe2–Fe1", "distance_Å": 3.02, "neighbours": 1, "spins": "opposed", "J_meV": -18.5}, {"pair": "Fe2–Fe1", "distance_Å": 3.15, "neighbours": 1, "spins": "opposed", "J_meV": -15.5}, {"pair": "Fe2–Fe1", "distance_Å": 3.31, "neighbours": 1, "spins": "opposed", "J_meV": -10.6}, {"pair": "Fe2–Fe1", "distance_Å": 3.33, "neighbours": 1, "spins": "parallel", "J_meV": -16.7}, {"pair": "Fe2–Fe2", "distance_Å": 3.1, "neighbours": 1, "spins": "opposed", "J_meV": -32.1}, {"pair": "Fe2–Fe2", "distance_Å": 3.21, "neighbours": 1, "spins": "parallel", "J_meV": -25.5}]}, "structure": {"cell": {"a": 8.521, "b": 9.357, "c": 6.022, "beta": 132.42}, "sites": [["Ba", "2a", 0, 0, 0], ["Er", "2b", 0, 0.7479, 0.5], ["Fe", "4c", 0.0233, 0.354, 0.7465], ["Fe", "4c", 0.2452, 0.6123, 0.2606], ["O", "2a", 0, 0.4788, 0], ["O", "2b", 0, 0.5038, 0.5], ["O", "2b", 0, 0.9839, 0.5], ["O", "4c", 0.2001, 0.2235, 0.4104], ["O", "4c", 0.2004, 0.7703, 0.9988]], "relaxed_in": "r²SCAN+U (U = 2.5 eV on Fe)", "starting_structure": "a calculated one from the Materials Project"}, "ground_state": {"method": "r²SCAN+U", "program": "our DFT code", "energy_above_hull_meV_per_atom": 47, "magnetic_order_without_4f_moments": "antiferromagnetic"}, "notes_on_the_results": {"notes": ["In this calculation it is an insulator, with a gap of 0.29 eV. That is judged on a k-mesh, between whose points so narrow a gap may close. The moments on O2 (0.27 μB) and O3 (0.18 μB) count as induced, and not as spins. Induced moments are by Hirshfeld's partitioning. The 4f spins of Er are left out, since those electrons are held in the core. So these results are for the other spins alone. In the real crystal the 4f spins couple to those, which can change the order, its temperature and its magnons, most where the other spins' own couplings are weak.", "All of one atom's couplings add up to: Fe2 +36.1, Fe1 +175 meV. In such a sum each counts as positive where it favours this order. The model fades them out between 7 and 14 Å, and each sum is of the faded ones, though the chief couplings are given whole. In the model, parallel spins lie 75 meV per spin above this order, with the structure held.", "Cooled in UppASD, the model ends in a spiral or canted state, 5.2 meV per spin below this order. That gain is 8.9% of the cooled state's energy. In that state the Fe2–Fe1 pairs at 3.31 Å that are opposed in this order have a mean cosine of +0.70, and the Fe2–Fe1 pairs at 3.33 Å that are parallel in this order have a mean cosine of −0.70.", "In a classical Monte Carlo (UppASD) the cooled state orders at 99 K, against 589 K in mean field. Since that state isn't the collinear order that was calculated, neither of its temperatures is given as a value. Couplings from small turns may not hold so far from the calculated order, so they suggest only that turning some spins would lower it. Many other orders have almost the same energy, and the order in which the simulated sample began may only be frozen in, so the Monte Carlo's figure is an upper bound.", "The response is on a k-mesh of 96 points, with a smearing of 0.05 eV.", "With the same couplings, quantum spins that all had one S would have mean-field and Curie–Weiss temperatures (S + 1)/S times as large as these classical ones. But the model's moments differ in size, and if the real spins do too, no such factor holds.", "For Cr, Mn, Fe and Ni, r²SCAN's couplings are usually too strong (judging by Alaei et al., arXiv:2504.15764). Classical spins order too low, which partly hides that in the temperature.", "The remaining notes are on the crystal's structure and ground state.", "The crystal's relaxation began in space group I-4 with 13 atoms in the primitive cell, and didn't keep that symmetry.", "The lowest calculated mixture of competing phases rests on the fitted energy of Fe, with which that metal's compounds are usually off by 0.1 eV for each of its atoms, and seldom by over 0.3. Alloys and other metal-rich compounds of Fe are left out in r²SCAN+U, and one of them might lower the mixture."]}, "run_times": {"this_property": ["Our DFT code, r²SCAN single point (26 atoms, 45 k-points, spin-polarised, light settings): 45 s on 16 vCPUs (AMD EPYC).", "Our DFT code, r²SCAN single point with exchange couplings (26 atoms, 96 k-points, spin-polarised): 13 min on 16 vCPUs (Intel Xeon).", "UppASD, classical Heisenberg Monte Carlo temperature scan with the model's ground state (8 spins and 1,048 couplings per cell, supercells of some thousands of spins): 3.4 min on 2 vCPUs (AMD EPYC).", "Together these used 3.8 vCPU-hours."]}}